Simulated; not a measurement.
{"formula": "Hf4FeRh3", "space_group": "P4/mmm", "property": "magnetic moments under pressure", "method": {"name": "r²SCAN, from cells of slightly less and more volume with the shape and atoms relaxed, at 0 K", "program": "dft", "known_error": "In our tests of r²SCAN on three strongly magnetic metals, the net moment's fall with pressure was within 12% of the measured one in two of them, but three times too small in YFe₂, and in 29 crystals whose d ln m/d ln V was 1 or more, another meta-GGA found no magnetic order in half, and typically differed by a factor of two in the rest."}, "notes": ["The values leave out spin–orbit coupling.", "The remaining notes are on the crystal's structure and ground state.", "r²SCAN puts the magnetic metals Cr, Fe and Co too low in energy beside many of their compounds, so one that has been made can seem unstable, most of all where that element is among its competing phases.", "r²SCAN can give a metal moments that are too large, or that the real one lacks, and can choose the wrong order."], "values": {"log_moment_slope_with_log_volume": 2.39, "hydrostatic_bulk_modulus_GPa": 172}, "structure": {"cell": {"a": 3.231, "c": 12.964}, "sites": [["Hf", "2g", 0, 0, 0.1187], ["Hf", "2g", 0, 0, 0.3733], ["Fe", "1c", 0.5, 0.5, 0], ["Rh", "1d", 0.5, 0.5, 0.5], ["Rh", "2h", 0.5, 0.5, 0.2522]], "relaxed_in": "r²SCAN", "starting_structure": "a calculated one from the Alexandria database"}, "ground_state": {"method": "r²SCAN", "program": "dft", "energy_above_hull_meV_per_atom": 43, "magnetic_order": "antiferromagnetic"}, "notes_on_the_results": {"notes": ["With 2% less and more volume (steps of 0.02 in ln V), and the shape and atoms relaxed, in the same magnetic order, the pressure changes by +3.61 and −3.28 GPa, which is a bulk modulus of 172 GPa. Each 1% of volume changes a by 0.37% and c by 0.26%.", "The integral of the spin density's size, which is 0.38 μB per atom, changes by −4.59% when squeezed and by +4.97% when stretched, so d ln m/d ln V is 2.39."]}, "run_times": {"this_property": ["r²SCAN relaxation in a fixed cell, 5 runs (16 atoms, 324 k-points, spin-polarised): from 59 s (3 steps) to 2.5 min (2 steps) on 16 vCPUs, summing to 8.7 min."]}}